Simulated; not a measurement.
{"formula": "BaMgZn2F8", "space_group": "P-1", "property": "large polarons", "method": {"name": "r²SCAN, by Fröhlich's model and Feynman's solution of it, from the band masses, the Born charges and the vibrations at Γ", "program": "dft", "known_error": "In our tests on six simple semiconductors and halides, the electrons' coupling lay within 20% of the value that follows from measurements in five (listed by Devreese, arXiv:cond-mat/0004497) and was half of it in CuCl (whose measured phonon we took from memory), and holes, edges of d or f bands and compounds of Pb, Bi or Po weren't tested."}, "notes": ["Masses are in electron masses, at the polar phonons' energy from each band edge, and α is the Fröhlich coupling. The model leaves out short-range forces, which can trap a carrier whatever its α.", "Here k is in the reciprocal vectors of the cell that is given.", "The remaining notes are on the crystal's structure and ground state.", "The gap of a halide in r²SCAN is typically 25 to 35% too narrow, by our tests."], "caution": "Some of these results are doubtful; see the notes after them.", "values": {"electron_frohlich_coupling": 4.39, "electron_polaron_binding_meV": 200, "electron_polaron_mass_m_e": 1.6, "hole_frohlich_coupling": 11.2, "hole_polaron_binding_meV": null, "hole_polaron_mass_m_e": null, "mean_longitudinal_polar_phonon_meV": 43}, "structure": {"cell": {"a": 4.52, "b": 4.879, "c": 7.727, "alpha": 94.3, "beta": 92.53, "gamma": 93.65}, "sites": [["Ba", "1a", 0, 0, 0], ["Mg", "1b", 0, 0, 0.5], ["Zn", "2i", 0.4742, 0.5419, 0.6881], ["F", "2i", 0.1463, 0.2304, 0.3188], ["F", "2i", 0.1914, 0.2309, 0.7086], ["F", "2i", 0.3257, 0.7304, 0.4844], ["F", "2i", 0.4443, 0.7246, 0.9149]], "relaxed_in": "r²SCAN", "starting_structure": "a calculated one from the Alexandria database"}, "ground_state": {"method": "r²SCAN", "program": "dft", "energy_above_hull_meV_per_atom": 97, "magnetic_order": "none"}, "notes_on_the_results": {"notes": ["ε∞ is 2.20 and ε₀ is 7.46, and 1/ε∞ − 1/ε₀, as a mean over directions, is 0.319. The longitudinal polar modes that screen most lie between 20 and 67 meV. One mean stands for them only roughly.", "Electrons, at Γ: the conductivity mass is 0.55, and α uses ⟨√m⟩² = 0.55. Summed over the polar modes, α is 4.39, and with a mean phonon of 43 meV the length √(ħ/2mω) is 12.7 Å. The polaron is bound by 200 meV, and its mass is 1.6.", "Holes, at the zone-boundary point k = (0, 0.5, 0): the conductivity mass is 3.0, and α uses ⟨√m⟩² = 3.6. Summed over the polar modes, α is 11.19, and with a mean phonon of 43 meV the length √(ħ/2mω) is 4.9 Å. The polaron is bound by 693 meV, and its mass is 2200. With the band's anisotropy, the coupling is taken to add to the polaron's mass as α = 14.76 would in a round band. By direction and band, the masses run from about 1.5 to 16 or more, so one mass stands for them only roughly. The polaron's binding and mass count as no value, since so strongly coupled a carrier may well trap itself and hop, which a large polaron's model doesn't describe. Another valley at the zone-boundary point k = (0.5, 0, −0.5), 0.05 eV further from the gap, is left out."]}, "run_times": {"this_property": ["r²SCAN DFPT Γ-point phonons, permittivity and Born charges with their ground state (12 atoms, 60 k-points, further k-points of its own for the field's response): 48 s on 16 vCPUs (Intel Xeon).", "r²SCAN single point with band energies, 2 runs (12 atoms, 60 k-points, bands at 189 k-points): 10 to 18 s each on 16 vCPUs (Intel Xeon).", "r²SCAN single point with band energies, 3 runs (12 atoms, 60 k-points, bands at 22 k-points): 18 to 20 s each on 4 vCPUs (Intel Xeon), summing to 57 s.", "Together these used 24 vCPU-minutes."]}}